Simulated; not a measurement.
{"formula": "AcPa9O20", "space_group": "P-1", "property": "relaxed structure and formation energy", "method": {"name": "r²SCAN", "program": "dft", "known_error": "On compounds of Pa to Cm in our tests, with or without rVV10, it missed over 50 measured formation enthalpies by 0.07 to 0.08 eV per atom and 147 volumes by 2.2% on average. Its competing phases and elements may have used any of our builds. Put on one zero, their energies agreed within 0.13 meV per atom in nine of ten, but about one magnetic run in fifty ended in another state."}, "notes": ["A learned potential took the relaxation's first steps, and DFT finished it. No distortion of lower symmetry was looked for, except any that an order of spins or orbitals brings, so the crystal may be unstable against one.", "The values with spin–orbit coupling rest on a further run, with no atom moved and the spins started along c. All the others leave it out. With Pa to Cm we haven't tested the coupling's effect on the formation energy against measurement, and it can differ much between functionals and between programs.", "The hull is built from a list of measured and predicted phases of these elements, in the same method. Most of those were relaxed by a learned potential and then loosely by DFT, which in a few left the potential's cell as it was.", "In our tests the cohesive energies of Th to Cm missed by up to 1 eV per atom.", "A label such as Pa1 counts that element's sites, in the structure's order.", "The formation energy is relative to fcc Ac, tetragonal Pa and O₂ molecules.", "Our list of phases has no other structure of this formula, so none was compared.", "Few compounds of Pa have been made, so a missing competing phase is likelier than usual.", "A partly filled 5f shell has several states in r²SCAN, and a calculation can end in one that is up to 0.1 eV per atom above the lowest, with another gap and another ranking of the magnetic orders.", "The moments on protactinium are the spins alone, without the orbital moment, which opposes the spin and is usually as large or larger. The real moments on protactinium, and their order, may be quite different, or they may vanish.", "Actinium and protactinium have no stable isotopes, so this crystal is radioactive.", "r²SCAN can give a metal moments that are too large, or that the real one lacks, and can choose the wrong order."], "caution": "Some of these results are doubtful; see the notes after them.", "values": {"formation_energy_eV_per_atom": -3.858, "energy_above_hull_meV_per_atom": 0, "cohesive_energy_eV_per_atom": 7.78, "band_gap_eV": 0.0, "states_at_fermi_level_per_eV_per_atom": 0.18, "unenhanced_sommerfeld_coefficient_mJ_per_K2_per_mol_of_atoms": 0.43, "density_g_per_cm3": 10.4, "volume_Å3_per_atom": 13.98, "magnetic_order": "ferromagnetic", "kind_of_order_is_decided_in_this_method": false, "net_moment_μB_per_formula_unit": 8.0, "formation_energy_with_spin_orbit_eV_per_atom": -3.865, "band_gap_with_spin_orbit_eV": 0.0, "states_at_fermi_level_with_spin_orbit_per_eV_per_atom": 0.85, "dimensions_of_bonding": 3, "is_polar": false, "nearest_neighbours_Å": {"Pa–O": 2.3, "Ac–O": 2.53}, "neighbours": {"Ac": "8 O (2 at 2.53, 4 at 2.54 and 2 at 2.55 Å) [AcO₈ cube]", "Pa1, Pa2, Pa3 and Pa4": "8 O at 2.31 to 2.43 Å [PaO₈ cube]", "Pa5": "8 O at 2.30 to 2.41 Å [PaO₈ cube]", "O1, O2, O6 and O8": "3 Pa at 2.32 to 2.39 Å and 1 Ac at 2.53 to 2.55 Å", "O3, O4, O5, O7, O9 and O10": "4 Pa at 2.30 to 2.43 Å"}, "shortest_distances_of_other_pairs_Å": {"Pa–Pa": 3.87, "Ac–Pa": 3.9}, "lowest_mixture_of_other_formulas": [{"formula": "Ac2Pa11O26", "space_group": "P-1", "share_of_atoms": 0.65, "formation_energy_eV_per_atom": -3.868, "structure_is_by_analogy": true}, {"formula": "PaO2", "space_group": "Fm-3m", "share_of_atoms": 0.35, "formation_energy_eV_per_atom": -3.833, "structure_is_from": "the Materials Project"}], "energy_above_that_mixture_meV_per_atom": -2}, "structure": {"cell": {"a": 6.76, "b": 7.792, "c": 8.722, "alpha": 103.16, "beta": 97.48, "gamma": 106.6}, "sites": [["Ac", "1a", 0, 0, 0], ["Pa", "1c", 0, 0.5, 0], ["Pa", "2i", 0.2018, 0.401, 0.4018], ["Pa", "2i", 0.2016, 0.9007, 0.4028], ["Pa", "2i", 0.399, 0.7991, 0.7989], ["Pa", "2i", 0.4017, 0.3017, 0.8008], ["O", "2i", 0.0508, 0.24, 0.8415], ["O", "2i", 0.0529, 0.7052, 0.8381], ["O", "2i", 0.1471, 0.1742, 0.5494], ["O", "2i", 0.15, 0.6737, 0.5421], ["O", "2i", 0.2623, 0.6274, 0.2495], ["O", "2i", 0.2684, 0.1336, 0.2647], ["O", "2i", 0.3549, 0.5744, 0.9514], ["O", "2i", 0.3673, 0.0808, 0.9431], ["O", "2i", 0.4423, 0.5196, 0.6489], ["O", "2i", 0.4442, 0.026, 0.6451]], "relaxed_in": "r²SCAN", "before_relaxation": {"source": "a guess, made by putting other elements into another crystal's structure, and relaxing or resizing it with learned potentials", "space_group": "P-1", "cell": {"a": 6.717, "b": 7.749, "c": 8.668, "alpha": 102.93, "beta": 97.43, "gamma": 106.75}, "sites": [["Ac", "1a", 0, 0, 0], ["Pa", "1c", 0, 0.5, 0], ["Pa", "2i", 0.2018, 0.4019, 0.4018], ["Pa", "2i", 0.2024, 0.9003, 0.4026], ["Pa", "2i", 0.3987, 0.7981, 0.7986], ["Pa", "2i", 0.3998, 0.3011, 0.799], ["O", "2i", 0.0484, 0.2382, 0.8396], ["O", "2i", 0.0523, 0.7064, 0.8388], ["O", "2i", 0.1463, 0.1741, 0.5482], ["O", "2i", 0.1505, 0.6736, 0.545], ["O", "2i", 0.2602, 0.6274, 0.2513], ["O", "2i", 0.2691, 0.1337, 0.2649], ["O", "2i", 0.3525, 0.5731, 0.9504], ["O", "2i", 0.3693, 0.0808, 0.944], ["O", "2i", 0.4435, 0.5204, 0.6479], ["O", "2i", 0.4448, 0.0254, 0.6454]]}}, "notes_on_the_results": {"notes": ["The states at the Fermi level are averaged over about 0.1 eV. Its bands overlap so little that this average may be what gives it most of them, so they and the Sommerfeld coefficient are only rough.", "Another state ties with parallel spins, which are shown by convention.", "Through its 8 O, Ac shares edges with 12 Pa. Through their 8 O, Pa1 and Pa4 each share edges with 2 Ac and 10 Pa. Through their 8 O, Pa2, Pa3 and Pa5 each share edges with 1 Ac and 11 Pa.", "The relaxed crystal is itself among the listed phases, one built by analogy with a form of CeTh₉O₂₀.", "The magnetic order is undecided, since the lowest states are too close to rank with confidence.", "The gap depends on the order: in r²SCAN and on the same k-points, another state, with opposed spins and no net moment, has a gap of 0.20 eV.", "Any gap is under 0.05 eV, as the valence and conduction bands touch or nearly do. r²SCAN puts the filled 5f levels of protactinium too high and the empty ones too low, which can close a gap, and then makes its magnetic order unreliable. Such salts are usually insulators, so the real crystal may well have a gap.", "With spin–orbit coupling it has no gap, as the valence and conduction bands, of both spins together, overlap by at least 0.12 eV. Spin–orbit coupling's change in the states at the Fermi level is so large that it may come from a sharp peak in the density of states, and is then unreliable.", "Spin–orbit coupling takes its largest spin moment from 0.72 to 0.37 μB."]}, "run_times": {"relaxation_and_ground_state": ["The learned potential PET-MAD, first guess at the structure, which DFT may not use (30 atoms): 12 s on 4 vCPUs (AMD EPYC).", "r²SCAN single point, 66 runs: from 46 s (30 atoms, 60 k-points, light settings) to 1.9 h (30 atoms, 480 k-points, spin-polarised) on 16 vCPUs, summing to 9.9 h.", "r²SCAN single point, 2 runs (60 atoms, 240 k-points, spin-polarised): 49 min to 1.7 h each on 32 vCPUs (Intel Xeon).", "r²SCAN relaxation, 4 runs (spin-polarised): from 29 min (30 atoms, 120 k-points, 8 steps) to 87 min (60 atoms, 60 k-points, 8 steps) on 16 vCPUs (Intel Xeon), summing to 3.1 h.", "r²SCAN relaxation, unfinished (30 atoms, 480 k-points, spin-polarised): 12 h on 16 vCPUs (Intel Xeon).", "r²SCAN single point with band energies, 5 runs (30 atoms, 480 k-points, spin-polarised): from 32 min (bands at 15 k-points) to 44 min (bands at 38 k-points) on 16 vCPUs (Intel Xeon), summing to 3.2 h.", "r²SCAN single point with density of states (30 atoms, 60 k-points, 480-point k-mesh for the density of states, spin-polarised): 10 min on 16 vCPUs (Intel Xeon).", "r²SCAN+SOC single point with density of states (30 atoms, 60 k-points, 480-point k-mesh for the density of states): 1.8 h on 16 vCPUs (Intel Xeon).", "r²SCAN+SOC single point with band energies (30 atoms, 60 k-points, bands at 23 k-points): 51 min on 16 vCPUs (Intel Xeon).", "Together these used 569 vCPU-hours."]}}